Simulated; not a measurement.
{"formula": "TlBr", "space_group": "Fm-3m", "property": "dielectric response", "method": {"name": "r²SCAN perturbation theory for the field, and r²SCAN+rVV10 finite displacements for the vibrations, at 0 K", "program": "dft", "known_error": "In our tests against measurements, in r²SCAN, electronic permittivities of main-group and closed-shell compounds were typically 4% too high (65 crystals), and static ones under 20 were 4% off (85, mostly measured at room temperature)."}, "notes": ["The indices and the reflectance, at normal incidence, hold well below the gap and above the vibrations, and the polarisability is by Clausius and Mossotti's relation.", "The listed frequencies are harmonic, at Γ and transverse, with each degenerate set given once. Stability away from Γ wasn't calculated.", "The values leave out spin–orbit coupling.", "The remaining notes are on the crystal's structure and ground state.", "A real form can lie above another if it is made at high pressure or temperature. DFT can also misrank two forms, as r²SCAN puts rutile above anatase, and hcp Co above bcc.", "Without spin–orbit coupling, the gap in r²SCAN+rVV10 of a halide of Tl or Pb is typically about 10% too narrow.", "With spin–orbit coupling a gap in r²SCAN+rVV10 is usually too narrow, so it needn't be nearer the real one than the gap without."], "values": {"static_permittivity": 15.3, "electronic_permittivity": 4.72, "ionic_permittivity": 10.6, "refractive_index": 2.17, "principal_refractive_indices": [2.173, 2.173, 2.173], "birefringence": 0.0, "reflectance_below_the_gap": 0.137, "electronic_polarisability_Å3_per_formula_unit": 9.51, "static_permittivity_tensor": [[15.3, 0, 0], [0, 15.3, 0], [0, 0, 15.3]], "electronic_permittivity_tensor": [[4.72, 0, 0], [0, 4.72, 0], [0, 0, 4.72]], "born_charges_e": [{"site": "Tl", "mean": 1.91}, {"site": "Br", "mean": -1.91}], "infrared_active_frequencies_cm-1": [64], "permittivity_that_each_adds": [10.6], "other_optical_frequencies_cm-1": [], "highest_polar_longitudinal_frequency_cm-1": 115}, "measured": ["Measured on TlBr (Pm-3m): electronic permittivity 5.64 (2 K).", "Measured on TlBr (cubic, Pm-3m): electronic permittivity 5.34.", "Measured on TlBr (Pm-3m): refractive index 2.338 (at 9980 nm, 318 K).", "Measured on TlBr (CsCl type, Pm-3m): refractive index 2.384 (at 650 nm).", "Measured on TlBr (Pm-3m): refractive index 2.35 (at 5000 nm).", "Measured on TlBr (cubic, Pm-3m): static permittivity 29.8 (298 K).", "Measured on TlBr (Pm-3m): static permittivity 30.3 (298 K, 10^3 to 10^7 Hz).", "Measured on TlBr (CsCl type, Pm-3m): static permittivity 30.6.", "Measured on TlBr (Pm-3m): zone-centre LO phonon 101 cm⁻¹ (infrared reflectivity oscillator fit).", "Measured on TlBr (Pm-3m): zone-centre TO phonon 43 cm⁻¹ (table mostly at 300 K)."], "structure": {"cell": {"a": 6.602}, "sites": [["Tl", "4a", 0, 0, 0], ["Br", "4b", 0.5, 0.5, 0.5]], "relaxed_in": "r²SCAN+rVV10", "starting_structure": "a calculated one from the Materials Project"}, "ground_state": {"method": "r²SCAN+rVV10", "program": "dft", "energy_above_hull_meV_per_atom": 34, "magnetic_order": "none"}, "notes_on_the_results": {"notes": ["The ions' part of the static permittivity comes from the vibration at 64 cm⁻¹, whose kinetic energy is 72% Br and 28% Tl.", "The structure's symmetry forbids piezoelectricity.", "The remaining notes are on the crystal's structure and ground state.", "The crystal lies 34 meV per atom above another structure of this formula, a measured one (COD 9008825) in space group Pm-3m."]}, "run_times": {"this_property": ["r²SCAN+rVV10 finite-difference Γ-point phonons with their ground state (2 atoms, 6×6×6 k-mesh): 10 s on 4 vCPUs (Intel Xeon).", "r²SCAN DFPT permittivity and Born charges with their ground state (2 atoms, 6×6×6 k-mesh, further k-points of its own for the field's response): 6 s on 4 vCPUs (AMD EPYC).", "Together these used 64 vCPU-seconds."]}}